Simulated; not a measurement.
{"formula": "KLiMoO4", "space_group": "Cc", "property": "relaxed structure and formation energy", "method": {"name": "r²SCAN", "program": "dft", "known_error": "On oxides and halides in our tests, it missed measured formation enthalpies by 0.07 eV per atom and volumes by 1% on average. Its competing phases and elements may have used any of our builds. Put on one zero, their energies agreed within 0.13 meV per atom in nine of ten, but about one magnetic run in fifty ended in another state."}, "notes": ["A learned potential took the relaxation's first steps, and DFT finished it. No distortion of lower symmetry was looked for, except any that an order of spins or orbitals brings, so the crystal may be unstable against one.", "The hull is built from a list of measured and predicted phases of these elements, in the same method. Most of those were relaxed by a learned potential and then loosely by DFT, which in a few left the potential's cell as it was.", "In our tests the cohesive energies of 22 transition metals missed by 0.4 eV per atom on average, and a compound carries its elements' errors in proportion.", "A label such as O1 counts that element's sites, in the structure's order.", "The formation energy is relative to bcc K, bcc Li, bcc Mo and O₂ molecules.", "In a wide-gap oxide of Ti, V, Nb, Ta, Mo or W, the gap in r²SCAN is typically 0 to 15% below the measured edge of absorption, by our tests."], "structure": {"cell": {"a": 9.404, "b": 5.518, "c": 9.803, "beta": 111.67}, "sites": [["K", "4a", 0, 0.2116, 0], ["Li", "4a", 0.1203, 0.2381, 0.3702], ["Mo", "4a", 0.2455, 0.2484, 0.7469], ["O", "4a", 0.101, 0.0693, 0.7721], ["O", "4a", 0.2079, 0.4418, 0.2663], ["O", "4a", 0.2482, 0.1939, 0.5704], ["O", "4a", 0.4262, 0.1743, 0.8803]], "relaxed_in": "r²SCAN", "before_relaxation": {"source": "a calculated one from the Open Quantum Materials Database", "space_group": "Cc", "cell": {"a": 9.245, "b": 5.46, "c": 9.725, "beta": 111.9}, "sites": [["K", "4a", 0, 0.211, 0], ["Li", "4a", 0.1155, 0.2372, 0.3684], ["Mo", "4a", 0.2418, 0.2462, 0.7463], ["O", "4a", 0.0869, 0.0731, 0.7666], ["O", "4a", 0.2085, 0.4346, 0.2637], ["O", "4a", 0.2501, 0.1853, 0.5691], ["O", "4a", 0.4244, 0.1647, 0.8869]]}}, "values": {"formation_energy_eV_per_atom": -2.307, "energy_above_hull_meV_per_atom": 0, "cohesive_energy_eV_per_atom": 5.08, "band_gap_eV": 5.04, "gap_is_direct": true, "least_direct_gap_eV": 5.04, "density_g_per_cm3": 2.89, "volume_Å3_per_atom": 16.88, "magnetic_order": "none", "dimensions_of_bonding": 3, "is_polar": true, "nearest_neighbours_Å": {"Mo–O": 1.77, "Li–O": 1.9, "K–O": 2.75}, "neighbours": {"K": "8 O at 2.75 to 3.17 Å and 1 Li at 3.18 Å", "Li": "4 O (2 at 1.90 and 2 at 1.93 Å) [LiO₄ tetrahedron, angles 103 to 119°]", "Mo": "4 O at 1.77 Å [MoO₄ tetrahedron]", "O1 and O2": "1 Mo at 1.77 Å, 1 Li at 1.90 to 1.93 Å and 2 K at 2.84 to 2.98 Å", "O3 and O4": "1 Mo at 1.77 Å, 1 Li at 1.90 to 1.93 Å and 2 K (1 at 2.75 to 2.79 and 1 at 3.12 to 3.17 Å)"}, "shortest_distances_of_other_pairs_Å": {"Li–Mo": 3.28, "K–Mo": 3.67}, "lowest_mixture_of_other_formulas": [{"formula": "K2MoO4", "space_group": "C2/m", "share_of_atoms": 0.5, "formation_energy_eV_per_atom": -2.282, "structure_is_from": "the Materials Project"}, {"formula": "Li2MoO4", "space_group": "R-3", "share_of_atoms": 0.5, "formation_energy_eV_per_atom": -2.323, "structure_is_from": "the Materials Project"}], "energy_above_that_mixture_meV_per_atom": -5}, "notes_on_the_results": {"notes": ["Through its 4 O, Li shares corners with 4 Mo. Through its 4 O, Mo shares corners with 4 Li. That count leaves out K.", "Learned potentials relaxed some other structures of this formula and put them higher, and DFT didn't calculate them. The nearest is in space group P6_3mc, and is estimated to lie about 80 meV per atom higher.", "The relaxed crystal is itself among the listed phases, one from OQMD.", "No moments survive from a start with parallel spins.", "The band gap is direct, at the zone-boundary point k = (1, 0, 0). Here k is in the reciprocal axes of the conventional cell."]}, "run_times": {"relaxation_and_ground_state": ["The learned potential PET-MAD, first guess at the structure, which DFT may not use (14 atoms): 14 s on 4 vCPUs (AMD EPYC).", "r²SCAN single point (14 atoms, 48 k-points, spin-polarised): 14 s on 4 vCPUs (AMD EPYC).", "r²SCAN single point (14 atoms, 192 k-points): 10 s on 16 vCPUs (AMD EPYC).", "r²SCAN relaxation (14 atoms, 48 k-points, 5 steps): 7 s on 16 vCPUs (AMD EPYC).", "r²SCAN single point with band energies (14 atoms, 48 k-points, bands at 78 k-points): 8 s on 16 vCPUs (AMD EPYC).", "r²SCAN single point with band energies (14 atoms, 48 k-points, bands at 29 k-points): 10 s on 4 vCPUs (AMD EPYC).", "Together these used 9.2 vCPU-minutes."]}}